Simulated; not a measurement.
{"formula": "NaYbCl4", "space_group": "P2/c", "property": "band gap", "method": {"name": "HSE06, without phonons or spin–orbit coupling", "program": "dft", "known_error": "We have no test on such magnets, and in our tests on 44 magnetic insulators of 3d metals HSE06 missed the measured gap by 0.7 eV on average."}, "notes": ["Whether the gap is direct is judged in the zone of the magnetic cell, which is twice as large as the crystal's primitive cell and folds its bands.", "Spin–orbit coupling, which is left out, splits a partly filled f shell, and may change this gap markedly.", "The remaining notes are on the crystal's structure and ground state.", "r²SCAN binds trivalent Yb too weakly, by about 0.6 eV for each Yb atom beyond its usual error, and divalent YbCl₂ by 0.4, in our tests against measurement. It also puts Yb's filled 4f levels too high, which narrows the gap of a compound of divalent Yb or closes it.", "r²SCAN+rVV10 can choose the wrong magnetic order, or give one to a crystal that really has none."], "caution": "The crystal's structure or ground state is in some doubt; see the notes after the results.", "structure": {"cell": {"a": 6.115, "b": 7.608, "c": 6.719, "beta": 91.77}, "sites": [["Na", "2e", 0, 0.1414, 0.25], ["Yb", "2f", 0.5, 0.6507, 0.25], ["Cl", "4g", 0.2483, 0.1239, 0.5919], ["Cl", "4g", 0.2695, 0.393, 0.07]], "relaxed_in": "r²SCAN+rVV10", "starting_structure": "a guess, made by putting other elements into another crystal's structure, and relaxing or resizing it with learned potentials"}, "values": {"band_gap_eV": 3.25, "gap_type": "direct", "least_direct_gap_eV": 3.25, "band_gap_with_spin_orbit_eV": null}, "ground_state": {"method": "r²SCAN+rVV10", "program": "dft", "energy_above_hull_meV_per_atom": 0, "band_gap_eV": 0.57, "band_gap_with_spin_orbit_eV": 0.57, "magnetic_order": "antiferromagnetic", "kind_of_order_is_decided_in_this_method": false}, "notes_on_the_results": {"notes": ["HSE06 with spin–orbit coupling isn't set up here for magnets. The change that the coupling makes in r²SCAN+rVV10 would leave a gap of 3.26 eV, but what it does to this partly filled shell there needn't hold in HSE06.", "The remaining notes are on the crystal's structure and ground state.", "The magnetic order is undecided, since the states that were compared may fill their orbitals differently.", "Against the structure on which the magnetic orders were first compared, the lowest one's relaxation strains the crystal by up to 2.0% and shifts atoms by up to 0.04 Å."]}, "run_times": {"this_property": ["HSE06 single point with band energies (24 atoms, 16 k-points, bands at 8 k-points, spin-polarised): 25 min on 32 vCPUs (Intel Xeon)."]}}